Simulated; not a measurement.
{"formula": "LaY3S6", "space_group": "P2_1/m", "property": "vacancy", "of": {"defect": "Y vacancy", "site": ["Y", "2e", 0.4439, 0.25, 0.333], "charge": 0}, "method": {"name": "r²SCAN supercell, relaxed in a fixed cell", "program": "dft", "known_error": "In 25 pure metals the vacancy's energy was 0.3 eV from the measured one on average and up to 1.1 eV off, and five vacancies other than O's in compounds with a gap were 0.2 to 1.1 eV too low; no alloy or metallic compound was checked, and of magnetic compounds only two oxides, whose O vacancies were 0.3 and 0.9 eV too high."}, "notes": ["It is in a supercell of 60 atoms that repeats every 11.1 Å.", "In the compound the chemical potential of Y is at most its element's, and wherever it is lower, the vacancy costs less by as much.", "This functional tends to spread holes that may really be localised, with a distortion and a deep level, and no starting structure was made to localise a single one.", "Only the neutral defect was calculated, though in a crystal with a gap a charged one may cost less.", "An element's sites are numbered in the order in which the structure lists them.", "The remaining notes are on the crystal's structure and ground state.", "The gap in r²SCAN is typically 20 to 30% too narrow, by our tests."], "caution": "Some of these results are doubtful; see the notes after them.", "values": {"formation_energy_with_its_atom_put_in_its_element_eV": 8.78, "the_same_with_no_atom_moved_eV": 10.0, "element_as": "hcp Y (space group P6_3/mmc, ferromagnetic in r²SCAN, unlike the real metal; the moments lower that metal by about 40 meV per Y atom)", "change_of_net_moment_muB": null}, "structure": {"cell": {"a": 11.122, "b": 4.021, "c": 11.392, "beta": 108.75}, "sites": [["La", "2e", 0.0506, 0.25, 0.1949], ["Y", "2e", 0.1614, 0.25, 0.5876], ["Y", "2e", 0.4439, 0.25, 0.333], ["Y", "2e", 0.6794, 0.25, 0.0016], ["S", "2e", 0.1196, 0.25, 0.9628], ["S", "2e", 0.3938, 0.25, 0.5571], ["S", "2e", 0.4776, 0.25, 0.1109], ["S", "2e", 0.7315, 0.25, 0.7709], ["S", "2e", 0.8031, 0.25, 0.2514], ["S", "2e", 0.9179, 0.25, 0.5925]], "relaxed_in": "r²SCAN", "starting_structure": "a calculated one from the Materials Project"}, "ground_state": {"method": "r²SCAN", "program": "dft", "energy_above_hull_meV_per_atom": 0, "magnetic_order": "none"}, "notes_on_the_results": {"notes": ["Of the sites that DFT relaxed, the cheapest is Y2. In the unrelaxed cell, electrons or holes crowd the bands, for which our own rough estimate has taken 0.63 eV off. Without such corrections, relaxing gains 1.64 eV.", "Relaxing moves the nearest atoms: 6 S by between 0.70 Å inwards and 0.23 Å outwards. The only distance that shortens by 0.4 Å or more, to under 3.6 Å, is S–S, from 3.64 to 2.10 Å.", "It has no moment in this cell, where both spins share an odd number of electrons equally, though a lone vacancy would have at least one unpaired. The crystal's gap in r²SCAN is 1.42 eV, and the vacancy leaves 1.0 holes in the valence band or near it. Electrons or holes crowd the band of so small a cell, and an estimate of that, 0.22 eV, has been taken off the energy. Even so, the vacancy's energy can lie 0.5 eV from a lone one's.", "A learned potential (PET-OMat) gave DFT its first guesses. It also pushed the atoms around this vacancy to look for other minima, and the lowest that it reached in that way led DFT to the form that counts. Such a search can miss a still lower one. 12 further starting structures for DFT had a new bond between two of the vacancy's anions. Those gave no clearly lower form. Also relaxed: Y1 from a pushed guess, 0.05 eV higher, but 0.17 eV lower without our estimates for crowded bands (its largest move is S's 0.86 Å and its shortest new contact is S–S at 2.10 Å); Y3 from a pushed guess, 0.05 eV higher, but 0.17 eV lower without our estimates for crowded bands (its largest move is S's 1.89 Å and its shortest new contact is S–S at 2.08 Å); Y2 from the undistorted crystal, 0.45 eV higher (its largest move is La's 0.17 Å); Y1 from a starting structure with bonded anions, 0.53 eV higher; Y1 from the undistorted crystal, 0.57 eV higher; Y3 from a starting structure with bonded anions, 0.77 eV higher; Y1 from a starting structure with bonded anions, 0.83 eV higher; Y3 from a starting structure with bonded anions, 0.83 eV higher; Y2 from a starting structure with bonded anions, 0.90 eV higher; Y3 from its first guess, 0.95 eV higher; Y3 from the undistorted crystal, 1.01 eV higher; Y3 from a starting structure with bonded anions, 1.03 eV higher; and 3 more."]}, "run_times": {"this_property": ["The learned potential PET-OMat, relaxations of a supercell with a vacancy (59 atoms, 3 defect positions): 1.7 min on 16 vCPUs (AMD EPYC).", "r²SCAN relaxation in a fixed cell, 37 runs (6 k-points): from 23 s (59 atoms, 6 steps) to 1.7 min (59 atoms, spin-polarised, 9 steps) on 16 vCPUs (AMD EPYC), summing to 39 min.", "r²SCAN single point, 44 runs (59 atoms): from 14 s (6 k-points) to 60 s (12 k-points, spin-polarised) on 16 vCPUs, summing to 28 min.", "r²SCAN single point, 2 runs (20 atoms): 12 s (18 k-points) and 16 s (36 k-points) on 4 vCPUs (AMD EPYC).", "Together these used 18 vCPU-hours.", "Its runs, timed or not, include those on the perfect crystal, but not any shared ones behind its element's energy."]}}